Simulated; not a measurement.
{"formula": "HfZrGa2", "space_group": "Amm2", "property": "optical response and colour of a metal", "method": {"name": "r²SCAN", "program": "dft", "known_error": "In our tests on 21 metals, its reflectance near 633 nm missed the measured one by 4 percentage points in the median, but by 19 to 28 in copper, TiN and AuAl₂, and in an earlier test by 38 in VN."}, "notes": ["The spectrum is that of independent particles, without local fields or spin–orbit coupling. The free electrons' damping isn't calculated, but taken as 0.1 eV. The transitions between bands are smeared by 0.1 eV, and their lifetimes, which would smooth peaks and dips, are left out.", "A reflectance is a flat surface's at normal incidence, and the colour is that of its mirror reflection in daylight. They and ε are means over polarisations. The film is free-standing and has that mean ε, and the sunlight is AM1.5G. The sphere is far smaller than the wavelength, and a value for a range is a mean over photon energy. The dip is the lowest clear local minimum from 390 to 750 nm, and its place is only rough.", "The lowest plasmon is taken as the first energy at which ε₁ rises through zero with an ε₂ under 2, or under 5 if that zero is sharp. The strongest peak of energy loss can lie far higher. Over 8 eV ε₁ often grazes zero, so the plasmon can be many eV wide, and another zero could have counted. Its energy hasn't been tested against measurement."], "structure": {"cell": {"a": 3.797, "b": 3.918, "c": 10.134}, "sites": [["Hf", "2a", 0, 0, 0], ["Zr", "2b", 0.5, 0, 0.286], ["Ga", "2a", 0, 0, 0.7243], ["Ga", "2b", 0.5, 0, 0.5617]], "relaxed_in": "r²SCAN", "starting_structure": "a calculated one from the Alexandria database"}, "values": {"unscreened_plasma_energy_of_free_electrons_eV": 4.21, "least_unscreened_plasma_energy_over_polarisations_eV": 3.01, "polarisation_of_plasmon_and_onset": "along a", "lowest_plasmon_eV": 15.6, "interband_onset_eV": null, "reflectance_percent": {"450 nm": 40, "550 nm": 43, "633 nm": 47, "650 nm": 46}, "permittivity_at_633_nm": {"ε1": 2.6, "ε2": 16}, "dip_in_reflectance": {"wavelength_nm": 480, "reflectance_percent": 38}, "interband_ε2": {"0.5 eV": 22, "0.75 eV": 27, "1 eV": 24, "1.25 eV": 21, "1.5 eV": 18, "2 eV": 15, "3 eV": 13, "5 eV": 10}, "colour_CIELAB": {"L*": 71, "a*": 4, "b*": 4, "C*": 6}, "sunlight_absorbed_by_an_opaque_piece_percent": 49, "daylight_through_a_10_nm_film_percent": 35, "width_of_hyperbolic_range_eV": 0.0, "absorption_of_a_small_sphere_in_water_um2_per_um3": {"400 to 700 nm": 15, "700 to 1350 nm": 7.0}, "mean_interband_ε2_from_800_to_2500_nm": 23}, "ground_state": {"method": "r²SCAN", "program": "dft", "energy_above_hull_meV_per_atom": 1, "magnetic_order": "none"}, "notes_on_the_results": {"notes": ["The free electrons' plasma energy is 4.21 eV (5.6 along a, 3.0 along b and 3.5 along c). The plasmon is given for light polarised along a, where the crystal conducts best. That polarisation's ε₁ first rises through zero at 1.91 eV, but with an ε₂ of 11 that is too damped to count as a plasmon. The lowest zero that is sharp, or has little loss, is the plasmon at 15.60 eV.", "Up to 8 eV, the mean ε₂ of the transitions between bands has local peaks of 28 at 0.7 eV and 13 at 6.3 eV. For light polarised along a, the ε₂ of the transitions between bands is already over 1 at 0.3 eV, the lowest energy that is looked at, so no onset is given. A clear window, in which it stays under 1 just above the plasmon, is looked for only where the plasmon lies under 5 eV.", "At 633 nm, by axis, ε is 0.62 + 11i along a, 7.1 + 15i along b and 0.02 + 21i along c. Depending on the polarisation, it reflects 42% along a, 44% along b and 55% along c, a contrast of 13 points.", "The absorption of a small sphere of it in water has no strong, clear peak between 0.5 and 5 eV, but rises to 34 μm² per μm³ by 5 eV. The sphere's plasmon needs ε₁ near −3.5 and a small ε₂.", "From 0.44 eV to 1.90 eV, ε₁ is negative for one polarisation and positive for another, and that is the widest of several such stretches. But to count as hyperbolic it has to be larger in size than ε₂ in both, and no such range is 0.05 eV wide. Within that stretch it comes nearest at 0.66 eV, where ε is −45 + 25i along a, 20 + 30i along b and −8.4 + 47i along c."]}, "run_times": {"this_property": ["r²SCAN single point with independent-particle optics (4 atoms, 864 k-points, 432-point k-mesh for the optics, 66 bands, k·p interpolation between the k-points): 57 s on 4 vCPUs (AMD EPYC)."]}}